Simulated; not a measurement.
{"formula": "RbKBr2", "space_group": "R-3m", "property": "effective masses", "method": {"name": "r²SCAN+rVV10 without spin–orbit coupling or phonons, as the bare bands' conductivity masses, averaged over each edge's carriers at 300 K", "program": "The DFT code and BoltzTraP2 26.3.1", "known_error": "We have no test on bands as narrow as its holes', whose masses depend strongly on the functional, and whose real carriers often hop as small polarons, while in our tests the electrons' masses of 12 semiconductors were 8% off HSE06's."}, "notes": ["A carrier's mass is the harmonic mean over directions.", "The distance to the next band is the least at one k-point, among the states within 0.1 eV of the edge.", "The remaining notes are on the crystal's structure and ground state.", "The gap of a halide in r²SCAN+rVV10 is typically 25 to 35% too narrow, by our tests."], "values": {"electron_mass_mₑ": 0.39, "electron_density_of_states_mass_mₑ": 0.38, "effective_density_of_conduction_states_at_300_K_per_cm3": 5.9e+18, "conduction_bottom_at": "Γ", "distance_to_the_next_conduction_band_eV": 2.07, "hole_mass_mₑ": 3.1, "hole_masses_by_direction_mₑ": {"in the ab plane": 3.1, "along c": 3.1}, "hole_density_of_states_mass_mₑ": 5.6, "effective_density_of_valence_states_at_300_K_per_cm3": 3.3e+20, "valence_top_at": "Γ", "distance_to_the_next_valence_band_eV": 0.0}, "structure": {"cell": {"a": 4.726, "c": 23.247}, "sites": [["Rb", "3a", 0, 0, 0], ["K", "3b", 0, 0, 0.5], ["Br", "6c", 0, 0, 0.2457]], "relaxed_in": "r²SCAN+rVV10", "starting_structure": "a calculated one from the Alexandria database"}, "ground_state": {"method": "r²SCAN+rVV10", "program": "dft", "energy_above_hull_meV_per_atom": 4, "magnetic_order": "none"}, "notes_on_the_results": {"notes": ["Three bands meet at the valence top, to within 5 meV."]}, "run_times": {"this_property": ["r²SCAN+rVV10 single point with band energies, 4 runs (4 atoms, 64 k-points): from 5 s (bands at 18 k-points) to 12 s (bands at 161 k-points) on 4 vCPUs (Intel Xeon), summing to 35 s.", "r²SCAN+rVV10 single point with band energies, 2 runs (4 atoms, 64 k-points, bands at 320 k-points): 5 to 6 s each on 16 vCPUs.", "BoltzTraP2, band interpolation and Boltzmann transport (4 atoms, 6 bands, 321 irreducible k-points): 17 s on 4 vCPUs (AMD EPYC).", "Together these used 6.4 vCPU-minutes."]}}